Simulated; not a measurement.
{"formula": "YMgAlSe4", "space_group": "Imma", "property": "point defect", "of": {"defect": "Mg on Y's site"}, "method": {"name": "HSE06 supercell at one k-point, with the atoms held where r²SCAN+rVV10 left them after a search in PBEsol, and corrected for its size", "program": "VASP 6.6.1, with our DFT code for the band gap and the permittivities, and pydefect 0.10.1 for the correction", "known_error": "This sort of defect wasn't checked systematically, but donors' levels deeper than 0.1 eV were 0.3 eV from measured ones on average, and anion vacancies' 0.5 eV; it binds localised holes less deeply than our study in r²SCAN, by up to 2 eV in the widest gaps."}, "notes": ["Charges from +1 to −1 were calculated, in a supercell of 56 atoms whose images lie 11.1 Å apart. There, at one mean-value k-point, away from Γ, VASP relaxed eight defect structures with PBEsol, and then, with r²SCAN+rVV10, the best at each charge that the defect held. A relaxation stops, often at its first step in the second functional, once it is predicted to gain under 4 meV more in the first or 8 meV in the second, and that gain is counted. One that runs out of steps may have up to 50 meV left. The size correction (after Kumagai and Oba) uses a static permittivity of 11.8 to 13.5 by axis.", "Only the nearest neighbours are listed, so longer bonds may be left out."], "caution": "Some of these results are doubtful; see the notes after them.", "structure": {"cell": {"a": 7.867, "b": 7.874, "c": 11.121}, "sites": [["Y", "4c", 0.25, 0.25, 0.25], ["Mg", "4a", 0, 0, 0], ["Al", "4e", 0, 0.25, 0.619], ["Se", "8h", 0, 0.0065, 0.7524], ["Se", "8i", 0.2408, 0.25, 0.9963]], "relaxed_in": "r²SCAN+rVV10", "starting_structure": "a calculated one from the Alexandria database"}, "values": {"host_band_gap_eV": 1.4, "stable_charges": [0, -1], "further_charges_may_be_stable": true, "transition_levels": [{"charges": "0/-1", "above_valence_band_eV": null, "below_conduction_band_eV": null}]}, "ground_state": {"method": "r²SCAN+rVV10", "program": "our DFT code", "energy_above_hull_meV_per_atom": 58, "magnetic_order": "none"}, "notes_on_the_results": {"notes": ["VASP then ran HSE06 on two of the defect's structures and on the perfect cell, with the atoms held. Those are the states that were stable in r²SCAN or might become so, and the hybrid hasn't tested any other charge. The valence-band top is the perfect cell's highest level, moved by r²SCAN's step from its k-point to the true top, and the gap of 1.4 eV is HSE06's by our DFT code.", "As the Fermi level rises through the gap, the defect's charge goes from 0 to −1. (0/−1) isn't settled: at a charge of 0, the study in r²SCAN, with self-interaction taken out, traps its hole, and the hybrid binds it less than that study does, and by under 0.6 eV if at all, on a structure from that study. It isn't known whether the defect can turn positive.", "Counting from the valence-band top, the study from r²SCAN+rVV10's energies, in the same gap, has (0/−1) at 0.41 eV. That study's energy at a charge of 0 isn't plain r²SCAN's, whose self-interaction tends to spread a carrier. The trapped hole's energy is taken from its orbital, as calculated in the same structure without that carrier.", "At a charge of −1, it has 6 Se at 2.71 to 2.75 Å, where Y had 6 Se at 2.82 Å.", "With self-interaction taken out, the study in r²SCAN traps a hole 0.41 eV from the valence-band top, at a charge of 0. Methods can differ by half an eV or more on such a carrier, even on one structure.", "These further numbers aren't settled. A state at a charge of 0 isn't counted, since a carrier is bound less than in r²SCAN with its self-interaction taken out. If it is counted, then by HSE06's own states, at 0 and −1, (0/−1) lies 0.19 eV above the valence-band top.", "No starting structure put a second hole into the first one's distortion, so a state with two may lie lower than any here, which would deepen its level or add one.", "The remaining notes are on the crystal's structure and ground state.", "At its size, the gap in r²SCAN+rVV10 is typically 20 to 40% too narrow, by our tests, and can be under half the real one."]}, "run_times": {"this_property": ["Our DFT code, r²SCAN single point, 2 runs (14 atoms): 8 s (3×3×3 k-mesh) and 18 s (5×5×5 k-mesh) on 4 vCPUs (AMD EPYC).", "Our DFT code, r²SCAN single point with band energies (14 atoms, 3×3×3 k-mesh, bands at 47 k-points): 10 s on 16 vCPUs (AMD EPYC).", "Our DFT code, r²SCAN single point with band energies, 2 runs (14 atoms): 11 s (3×3×3 k-mesh, bands at 5 k-points) and 13 s (4×4×4 k-mesh, bands at 4 k-points) on 4 vCPUs.", "Our DFT code, HSE06 single point (14 atoms, 48 k-points): 2.2 min on 16 vCPUs (Intel Xeon).", "Our DFT code, r²SCAN DFPT Γ-point phonons, permittivity and Born charges with their ground state (14 atoms, 72 k-points, further k-points of its own for the field's response): 60 s on 16 vCPUs (AMD EPYC).", "pydefect, finite-size charge corrections, 14 runs: 2 to 4 s each on 4 vCPUs, summing to 37 s.", "Its runs, timed or not, include those on the perfect crystal, and the semilocal search for the defect's structures."]}}